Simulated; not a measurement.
{"material": "P6₃/mmc Ti₂GaC(0001) on P-3m1 Ag₂F(01-11)", "family": "joints between two conductors", "design": {"substrate": "Ag2F", "film": "Ti2GaC", "fit": 1}, "method": "One abrupt interface between two stoichiometric slabs in vacuum, at 0 K, with the film strained to the substrate. Indices are on the axes of each space group's standard setting. Each crystal was relaxed beforehand in r²SCAN+rVV10 in VASP. The learned potential PET-MAD ranked its faces and endings, and with D3 chose the arrangement, and but for magnetic metals and some other magnets set the film's thinning and inner displacements and each slab's far face, which DFT holds as they are. r²SCAN+rVV10 in our DFT code (PAW, 480 eV, dipole correction) relaxed up to 6 Å on each side of the interface, and the same atoms of each slab alone, for up to three pairs of endings. The values are those of the pair with the highest work of separation less the cost of its two cuts, which is the potential's less what the bare slabs gain in DFT.", "check_against_measurements": {"summary": "The works were compared with published values for 30 pairs. The 6 pairs of solid elements, whose values rest on estimated surface energies, were 0.27 J/m² off (root mean square), but the 24 of a metal on a carbide, nitride or boride, mostly measured as liquid drops and then raised by 28% (the median by which the solid metals' calculated surface energies exceed their liquids' measured surface tensions), were 1.3 J/m² too high on average, and their differences hardly beat predicting none (1.15 against 1.26 J/m²). The work functions of 41 faces, nearly all of elements, were 0.31 eV off, and 0.11 eV too low on average. Works between other compounds, and the distance, are unchecked. About a fifth of the library was added after this comparison: most of its magnets, ordered alloys and semimetals, every crystal of over 24 atoms, and those with Pr, Nd or a noble gas.", "properties": {"work of separation": {"bar": "missed, with an error in a change of 1.18 J/m², against a bar of 0.45 and 1.44 for predicting no change", "least_change_taken_as_resolved": "1.45 J/m²"}, "contact potential": {"bar": "missed, with an error in a change of 0.41 eV, against a bar of 0.30 and 0.82 for predicting no change", "least_change_taken_as_resolved": "0.45 eV"}}}, "warnings": ["Nothing tests how far the two crystals would react in time, or whether this interface could be grown. Other faces, endings or oxygen contents can give very different values."], "caution": "Some of these results are doubtful; see the notes after them.", "substrate": {"formula": "Ag2F", "space_group": "P-3m1", "lattice_lengths_A": [2.97, 2.97, 5.714], "face": "(01-11)", "cells_in_the_ending": 1, "outer_planes_before_relaxing": "Ag₂F, Ag₂F at 2.4 Å", "on_the_relaxed_bare_face": "each element's outermost atom lies at a depth of 0.0 Å for F and 0.1 Å for Ag", "bare_work_function_eV": 4.71}, "film": {"formula": "Ti2GaC", "space_group": "P6_3/mmc", "lattice_lengths_A": [3.064, 3.064, 13.316], "face": "(0001)", "cells_in_the_ending": 1, "outer_planes_before_relaxing": "Ti, C at 1.1 Å, Ti at 2.3 Å", "on_the_relaxed_bare_face": "each element's outermost atom lies at a depth of 0.0 Å for Ti, 1.1 Å for C and 4.5 Å for Ga", "note": "The lattice lengths are the unstrained crystal's, and the bare levels the strained film's.", "bare_work_function_eV": 4.83}, "fit": "7 cells of Ti₂GaC(0001) on 3 of Ag₂F(01-11), with [11-20] along [2-1-10], in 55.8 Å² and 101 atoms; the film is strained by +1.2% and −3.1% in the plane and +0.7% along its normal", "values": {"work_of_separation_J_per_m2": 4.13, "shortest_distance_across_A": 2.07, "contact_potential_eV": 0.12}, "standard_errors": {}, "definitions": {"work_of_separation_J_per_m2": "The energy to part the interface into two relaxed slabs, with the film still strained.", "shortest_distance_across_A": "The shortest distance between an atom of the substrate and one of the film.", "contact_potential_eV": "The film's work function less the substrate's, on the bare faces that join."}, "search": ["the learned potential PET-MAD, with D3's dispersion, relaxed 32 placings of 2 pairs of endings, and has a work of separation of 4.45 J/m² for this one", "Ag₂F ends, before relaxing and in one cell of its face, in Ag₂F, Ag₂F at 2.4 Å", "Ti₂GaC ends, before relaxing and in one cell of its face, in Ti, C at 1.1 Å, Ti at 2.3 Å"], "other_endings": [], "bonding": "shortest distance across 2.07 Å (Ti–F, the film's atom first); contacts within 1.17 times their covalent radii and 0.7 Å of both atoms' shortest: Ti–F 16.1 per nm² at 2.07–2.16 Å, Ti–Ag 7.2 per nm² at 2.74–3.00 Å", "structure": {"cell_A": [[2.97, 0.0, 0.0], [-1.485, 18.798, 0.0], [0.0, 0.0, 38.4]], "symbols": "Ag F Ag Ag F Ag Ag F Ag Ag F Ag Ag F Ag Ag F Ag Ag F Ag Ag F Ag Ag F Ag Ag F Ag Ag F Ag Ag F Ag Ag F Ag Ag F Ag Ag F Ag Ga Ti C Ti Ga Ti C Ti Ga Ti C Ti Ga Ti C Ti Ga Ti C Ti Ga Ti C Ti Ga Ti C Ti Ga Ti C Ti Ga Ti C Ti Ga Ti C Ti Ga Ti C Ti Ga Ti C Ti Ga Ti C Ti Ga Ti C Ti", "substrate_atoms": 45, "positions_from_the_learned_potential_A": [[1.49, 18.62, 7.62], [0.0, 16.68, 7.47], [1.48, 14.76, 7.7], [0.0, 17.64, 9.93], [1.49, 15.74, 10.02], [-0.01, 13.77, 10.06], [1.48, 16.59, 12.28], [0.0, 14.64, 12.35], [1.48, 12.69, 12.41], [-0.05, 15.43, 14.56], [1.39, 13.69, 15.55], [1.44, 17.97, 14.53], [1.33, 14.96, 17.53], [-0.22, 12.57, 18.62], [-0.1, 17.09, 16.6], [1.49, 6.08, 7.62], [0.0, 4.15, 7.47], [1.48, 2.23, 7.7], [0.0, 5.1, 9.93], [1.49, 3.2, 10.02], [-0.01, 1.24, 10.06], [1.48, 4.06, 12.28], [0.0, 2.11, 12.35], [1.48, 0.16, 12.41], [0.83, 2.77, 14.83], [2.18, 1.04, 15.55], [2.42, 5.03, 14.92], [2.64, 1.9, 17.6], [-0.23, 18.0, 18.69], [1.14, 4.37, 17.39], [0.0, 12.35, 7.62], [1.49, 10.41, 7.47], [-0.01, 8.5, 7.7], [1.49, 11.37, 9.93], [0.0, 9.47, 10.02], [1.48, 7.5, 10.06], [0.0, 10.33, 12.28], [1.48, 8.38, 12.35], [-0.0, 6.43, 12.41], [1.37, 9.61, 14.59], [1.09, 6.91, 14.69], [-0.1, 11.9, 14.92], [-0.21, 7.98, 16.26], [-0.23, 7.14, 18.61], [1.27, 10.0, 17.45], [-0.22, 12.52, 30.93], [1.26, 11.62, 28.78], [-0.23, 10.72, 27.62], [-0.23, 12.5, 26.47], [1.26, 11.58, 24.31], [-0.22, 12.48, 22.15], [-0.22, 10.71, 20.96], [1.26, 11.64, 19.82], [1.26, 15.21, 30.93], [-0.23, 14.3, 28.78], [1.26, 13.4, 27.62], [1.26, 15.18, 26.47], [-0.23, 14.27, 24.31], [1.26, 15.19, 22.14], [1.26, 13.39, 21.02], [-0.22, 14.26, 19.86], [-0.22, 17.89, 30.93], [1.26, 16.99, 28.78], [-0.23, 16.09, 27.62], [-0.23, 17.87, 26.47], [1.26, 16.96, 24.31], [-0.23, 17.86, 22.17], [-0.22, 16.08, 20.99], [1.26, 16.98, 19.86], [2.75, 1.78, 30.93], [1.26, 0.87, 28.78], [1.26, 18.77, 27.62], [2.74, 1.76, 26.47], [1.26, 0.84, 24.31], [2.73, 1.78, 22.15], [1.25, 18.78, 21.03], [1.24, 0.87, 19.9], [1.26, 4.47, 30.93], [-0.23, 3.56, 28.78], [1.26, 2.66, 27.62], [1.26, 4.44, 26.47], [-0.23, 3.53, 24.31], [1.25, 4.46, 22.13], [1.25, 2.67, 20.99], [-0.24, 3.56, 19.83], [-0.22, 7.15, 30.93], [1.26, 6.24, 28.78], [-0.23, 5.34, 27.62], [-0.23, 7.13, 26.47], [1.26, 6.21, 24.31], [-0.23, 7.14, 22.13], [-0.23, 5.35, 20.98], [1.26, 6.26, 19.83], [1.26, 9.84, 30.93], [-0.23, 8.93, 28.78], [1.26, 8.03, 27.62], [1.26, 9.81, 26.47], [-0.23, 8.9, 24.31], [1.26, 9.81, 22.1], [1.26, 8.04, 20.96], [-0.23, 8.92, 19.78]], "relaxed_positions_A": [[1.49, 18.62, 7.62], [0.0, 16.68, 7.47], [1.48, 14.76, 7.7], [0.0, 17.64, 9.93], [1.49, 15.74, 10.02], [-0.01, 13.77, 10.06], [1.48, 16.59, 12.28], [0.0, 14.64, 12.35], [1.48, 12.69, 12.41], [-0.04, 15.42, 14.57], [1.41, 13.64, 15.63], [1.44, 17.92, 14.54], [1.34, 14.96, 17.57], [-0.22, 12.56, 18.62], [-0.08, 17.06, 16.63], [1.49, 6.08, 7.62], [0.0, 4.15, 7.47], [1.48, 2.23, 7.7], [0.0, 5.1, 9.93], [1.49, 3.2, 10.02], [-0.01, 1.24, 10.06], [1.48, 4.06, 12.28], [0.0, 2.11, 12.35], [1.48, 0.16, 12.41], [0.93, 2.69, 14.84], [2.33, 1.01, 15.61], [2.5, 4.95, 14.92], [2.68, 1.91, 17.65], [-0.24, 18.02, 18.7], [1.18, 4.34, 17.4], [0.0, 12.35, 7.62], [1.49, 10.41, 7.47], [-0.01, 8.5, 7.7], [1.49, 11.37, 9.93], [0.0, 9.47, 10.02], [1.48, 7.5, 10.06], [0.0, 10.33, 12.28], [1.48, 8.38, 12.35], [0.0, 6.43, 12.41], [1.38, 9.66, 14.61], [1.11, 6.78, 14.65], [-0.08, 11.96, 14.78], [-0.2, 7.95, 16.18], [-0.23, 7.16, 18.59], [1.27, 9.93, 17.48], [-0.23, 12.52, 30.94], [1.26, 11.62, 28.8], [-0.23, 10.72, 27.64], [-0.23, 12.5, 26.49], [1.25, 11.59, 24.33], [-0.22, 12.49, 22.16], [-0.23, 10.72, 20.97], [1.26, 11.63, 19.83], [1.26, 15.21, 30.94], [-0.23, 14.3, 28.8], [1.26, 13.4, 27.64], [1.26, 15.19, 26.49], [-0.23, 14.27, 24.33], [1.26, 15.19, 22.15], [1.26, 13.39, 21.01], [-0.22, 14.28, 19.87], [-0.23, 17.9, 30.94], [1.26, 16.99, 28.8], [-0.23, 16.09, 27.64], [-0.23, 17.87, 26.49], [1.25, 16.96, 24.33], [-0.23, 17.87, 22.17], [-0.23, 16.09, 21.0], [1.25, 16.97, 19.86], [2.74, 1.78, 30.94], [1.26, 0.87, 28.8], [1.26, 18.77, 27.64], [2.74, 1.76, 26.49], [1.25, 0.84, 24.33], [2.73, 1.79, 22.16], [1.25, 18.77, 21.03], [1.24, 0.9, 19.9], [1.26, 4.47, 30.94], [-0.23, 3.56, 28.8], [1.26, 2.66, 27.64], [1.26, 4.44, 26.49], [-0.23, 3.53, 24.33], [1.25, 4.47, 22.13], [1.25, 2.69, 21.0], [-0.24, 3.56, 19.84], [-0.23, 7.15, 30.94], [1.26, 6.25, 28.8], [-0.23, 5.35, 27.64], [-0.23, 7.13, 26.49], [1.25, 6.21, 24.33], [-0.23, 7.14, 22.13], [-0.23, 5.36, 20.96], [1.25, 6.26, 19.81], [1.26, 9.84, 30.94], [-0.23, 8.93, 28.8], [1.26, 8.03, 27.64], [1.26, 9.82, 26.49], [-0.23, 8.9, 24.33], [1.26, 9.82, 22.12], [1.26, 8.04, 20.95], [-0.23, 8.95, 19.8]], "largest_force_eV_per_A": 0.026}, "notes_on_the_results": {"warnings": ["The joined cell has rearranged, moving an atom of F in Ag₂F by 2.2 Å, and another search could end elsewhere.", "The crystals have begun to react or mix, and the values include that. These atoms have lost at least half of their shortest bonds to their own crystal, and are bonded to the other: 3 F of Ag₂F (from Ag to Ti).", "In the joined cell, through much of the slab of Ag₂F, some distances between neighbours have changed by about 0.5 Å beyond any strain, so it may no longer have the structure that is named."]}, "run_times": ["structure search with the learned potential PET-MAD and D3 (101 atoms): 136 s on 16 vCPUs (Intel Xeon).", "r²SCAN+rVV10 relaxation of a slab in our DFT code, 3 runs (45 to 101 atoms): 56 to 308 s each on 16 vCPUs (AMD EPYC).", "r²SCAN+rVV10 single point of a slab in our DFT code, 3 runs (45 to 101 atoms): 79 to 266 s each on 16 vCPUs (AMD EPYC, Intel Xeon)."]}